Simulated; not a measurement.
{"material": "amorphous Ge₀.₇B₀.₃O₁.₈₅ on Si", "family": "amorphous insulators on silicon, germanium and other cubic channels", "design": {"channel": "Si", "host": "Ge", "guest": "B", "share": 0.3, "nitrogen": 0}, "what": "one periodic stack of amorphous Ge₀.₇B₀.₃O₁.₈₅ and Si(001), with two interfaces", "formula": "B14Ge32O101Si88", "method": "A stack is periodic, with two abrupt interfaces on Si(001), and has no native oxide, interlayer, hydrogen or fixed charge. The insulator has just enough extra anions to take the electrons of the faces' cut bonds. The insulator was melted and quenched between the faces by the learned potential PET-MAD, with every mass set to 25 u, under restraints that keep the channel whole, its back bonds free of anions, the anions apart and the film unpolarised. Then r²SCAN relaxed it for up to about eight steps at one k-point, with the channel's inner planes held, and lined up the two sides by the potentials at their atoms. The insulator's edges are medians over 6 cells of the glass alone, which PET-MAD quenched and r²SCAN relaxed. They are from PBE0 with 1/ε∞ of exact exchange, in one snapshot of PET-MAD's zero-point and 300 K vibrations. The channel's edges are HSE06's at r²SCAN's lattice, with the valence edge raised as spin–orbit coupling raises r²SCAN's. The code is our DFT code, but for the channel's lattice and spin–orbit shift and the glass's ε∞, which are VASP's.", "check_against_measurements": {"summary": "This method failed its check, against internal photoemission from one group on 12 channels and photoemission from seven groups on silicon. Between channels, a change in the insulator's conduction edge over the channel's valence edge was 0.68 eV off (root mean square), where 0.5 was allowed and predicting no change gives 0.70. A change of insulator was 0.69 eV off for electrons, against 0.64, and 0.87 for holes, against 0.92. Without silica, both were about twice as far off as predicting no change. Against internal photoemission, the conduction edges of insulators other than silica lay 0.5 eV too low on silicon, on average, and 0.5 eV too high on germanium. Barriers for holes were 0.7 eV too high on average, and Al₂O₃'s and HfO₂'s on silicon 0.9 to 2.3 eV too high. Nine of the alloy channels weren't compared, SiGe among them. The channel's gap, which the barrier for electrons subtracts, is unchecked, as are the density, the permittivity and the bonds.", "properties": {}}, "caveats": ["The potential feels no long-range field, and it sets where the ions near the interface end up, and so the interface's dipole. Melting eight pairs again in r²SCAN moved their mean barriers by up to 0.7 eV, and the standard errors leave that out.", "A stack has a gap if r²SCAN gives it over 0.3 eV at its one k-point. The others are averaged in, and the mean is unsound if they are the majority.", "By our own rule, a cell is partly crystallised if its cations' strongest Bragg peak is over half a perfect crystal's. Glassy ones have 0.15 to 0.4 of it, and some lie between.", "The hybrid's gaps of these glasses can miss those of real films by about 2 eV either way. Silica's is 9.9 eV against a measured 8.9 (Afanas'ev and Stesmans, 2000)."], "this_stack": {"electron_barrier_ev": null, "hole_barrier_ev": null, "r2scan_gap_at_one_k_point_ev": 0.012}, "mean_of_all_stacks": {"electron_barrier_ev": null, "hole_barrier_ev": null, "percent_with_a_gap": 20.0}, "partly_crystallised": false, "strongest_bragg_peak_of_the_cations": 0.256, "mean_atom_of_the_channel_faces": {"bonds_to_insulator_anions": 2.188, "bonds_to_insulator_cations": 0.0, "bonds_along_the_face": 0.0, "share_with_under_four_bonds": 0.0}, "largest_force_left_ev_angstrom": 0.115, "quench_ps": 13.8, "structure_from_learned_potential": {"lattice_angstrom": [[10.88, 0.0, 0.0], [0.0, 10.88, 0.0], [0.0, 0.0, 34.092]], "sites_fractional": [["Si", 0.983, 0.9747, 0.3997], ["Si", 0.2822, 0.2698, 0.4028], ["Si", 0.9477, 0.5388, 0.4112], ["Si", 0.2001, 0.6989, 0.4037], ["Si", 0.4877, 0.9956, 0.4001], ["Si", 0.8118, 0.2833, 0.3981], ["Si", 0.4924, 0.475, 0.4022], ["Si", 0.7621, 0.7816, 0.3973], ["Si", 0.1504, 0.3556, 0.3558], ["Si", 0.373, 0.1272, 0.3586], ["Si", 0.124, 0.8619, 0.3615], ["Si", 0.3722, 0.6193, 0.3647], ["Si", 0.637, 0.3709, 0.3621], ["Si", 0.8879, 0.1241, 0.3587], ["Si", 0.6211, 0.8859, 0.3583], ["Si", 0.8636, 0.6361, 0.3569], ["Si", 0.0058, 0.2498, 0.3185], ["Si", 0.2465, 0.9962, 0.3209], ["Si", 0.9993, 0.7502, 0.3185], ["Si", 0.2547, 0.5028, 0.3197], ["Si", 0.5054, 0.2504, 0.3204], ["Si", 0.7516, 0.0056, 0.3192], ["Si", 0.4965, 0.7485, 0.3218], ["Si", 0.747, 0.5004, 0.3192], ["Si", 0.125, 0.125, 0.2792], ["Si", 0.375, 0.375, 0.2792], ["Si", 0.125, 0.625, 0.2792], ["Si", 0.375, 0.875, 0.2792], ["Si", 0.625, 0.125, 0.2792], ["Si", 0.875, 0.375, 0.2792], ["Si", 0.625, 0.625, 0.2792], ["Si", 0.875, 0.875, 0.2792], ["Si", 0.0, 0.0, 0.2393], ["Si", 0.25, 0.25, 0.2393], ["Si", 0.0, 0.5, 0.2393], ["Si", 0.25, 0.75, 0.2393], ["Si", 0.5, 0.0, 0.2393], ["Si", 0.75, 0.25, 0.2393], ["Si", 0.5, 0.5, 0.2393], ["Si", 0.75, 0.75, 0.2393], ["Si", 0.125, 0.375, 0.1994], ["Si", 0.375, 0.125, 0.1994], ["Si", 0.125, 0.875, 0.1994], ["Si", 0.375, 0.625, 0.1994], ["Si", 0.625, 0.375, 0.1994], ["Si", 0.875, 0.125, 0.1994], ["Si", 0.625, 0.875, 0.1994], ["Si", 0.875, 0.625, 0.1994], ["Si", 0.0, 0.25, 0.1596], ["Si", 0.25, 0.0, 0.1596], ["Si", 0.0, 0.75, 0.1596], ["Si", 0.25, 0.5, 0.1596], ["Si", 0.5, 0.25, 0.1596], ["Si", 0.75, 0.0, 0.1596], ["Si", 0.5, 0.75, 0.1596], ["Si", 0.75, 0.5, 0.1596], ["Si", 0.125, 0.125, 0.1197], ["Si", 0.375, 0.375, 0.1197], ["Si", 0.125, 0.625, 0.1197], ["Si", 0.375, 0.875, 0.1197], ["Si", 0.625, 0.125, 0.1197], ["Si", 0.875, 0.375, 0.1197], ["Si", 0.625, 0.625, 0.1197], ["Si", 0.875, 0.875, 0.1197], ["Si", 0.9994, 0.9999, 0.0792], ["Si", 0.2494, 0.2513, 0.0799], ["Si", 0.0041, 0.4988, 0.0793], ["Si", 0.2521, 0.7482, 0.0787], ["Si", 0.5002, 0.0008, 0.0781], ["Si", 0.7499, 0.2483, 0.0788], ["Si", 0.5057, 0.4978, 0.0804], ["Si", 0.7523, 0.7466, 0.0794], ["Si", 0.1215, 0.3686, 0.0393], ["Si", 0.3731, 0.1296, 0.0385], ["Si", 0.1291, 0.8769, 0.039], ["Si", 0.3809, 0.6185, 0.041], ["Si", 0.6329, 0.3812, 0.0386], ["Si", 0.8784, 0.128, 0.0388], ["Si", 0.6299, 0.873, 0.0396], ["Si", 0.8821, 0.6249, 0.0389], ["Si", 0.9938, 0.2455, 0.9867], ["Si", 0.2128, 0.0372, 0.0002], ["Si", 0.9885, 0.7694, 0.9988], ["Si", 0.2723, 0.4763, 0.0013], ["Si", 0.4832, 0.2787, 0.0012], ["Si", 0.7772, 0.9744, 0.999], ["Si", 0.4967, 0.7513, 0.0007], ["Si", 0.7909, 0.4745, 0.9978], ["Ge", 0.2631, 0.6812, 0.847], ["O", 0.9134, 0.9294, 0.6411], ["O", 0.7552, 0.5313, 0.9541], ["Ge", 0.0965, 0.4032, 0.7388], ["Ge", 0.6883, 0.5292, 0.6356], ["Ge", 0.9307, 0.0856, 0.6316], ["O", 0.6734, 0.7423, 0.8205], ["Ge", 0.5648, 0.2491, 0.912], ["B", 0.3566, 0.3572, 0.8784], ["O", 0.7262, 0.4285, 0.4856], ["O", 0.1926, 0.7868, 0.8162], ["Ge", 0.7484, 0.9279, 0.9109], ["O", 0.7829, 0.1301, 0.6176], ["O", 0.5943, 0.9267, 0.6268], ["Ge", 0.1656, 0.0794, 0.4672], ["O", 0.7324, 0.3447, 0.5641], ["Ge", 0.7824, 0.6788, 0.5463], ["O", 0.5417, 0.8821, 0.704], ["B", 0.358, 0.9097, 0.9541], ["O", 0.2939, 0.9162, 0.7688], ["Ge", 0.524, 0.7271, 0.6941], ["O", 0.5574, 0.0901, 0.43], ["B", 0.0843, 0.8739, 0.7218], ["Ge", 0.3308, 0.6182, 0.6247], ["O", 0.4, 0.8933, 0.4198], ["Ge", 0.6452, 0.3477, 0.5201], ["B", 0.2047, 0.8316, 0.7791], ["O", 0.6196, 0.1957, 0.5045], ["O", 0.6742, 0.9661, 0.5569], ["O", 0.44, 0.1455, 0.653], ["O", 0.9157, 0.3615, 0.6208], ["Ge", 0.576, 0.5086, 0.7591], ["O", 0.4795, 0.0956, 0.7819], ["O", 0.903, 0.1673, 0.9552], ["O", 0.5818, 0.5019, 0.8098], ["B", 0.0937, 0.6651, 0.6255], ["O", 0.9713, 0.1554, 0.6761], ["O", 0.8877, 0.0838, 0.5285], ["B", 0.6203, 0.949, 0.7268], ["Ge", 0.5725, 0.6314, 0.8417], ["O", 0.3512, 0.3847, 0.8384], ["O", 0.1293, 0.2328, 0.7463], ["O", 0.2496, 0.3256, 0.8966], ["O", 0.9837, 0.2621, 0.8822], ["O", 0.0348, 0.0322, 0.4411], ["O", 0.5419, 0.1614, 0.592], ["B", 0.4495, 0.1983, 0.6167], ["O", 0.0401, 0.114, 0.5949], ["O", 0.6775, 0.656, 0.5089], ["Ge", 0.8637, 0.1808, 0.9066], ["O", 0.3864, 0.3715, 0.4145], ["O", 0.2064, 0.7199, 0.6221], ["O", 0.8658, 0.8135, 0.5346], ["O", 0.5626, 0.5266, 0.4403], ["Ge", 0.708, 0.7524, 0.7712], ["O", 0.137, 0.1309, 0.5148], ["O", 0.8733, 0.8768, 0.4103], ["Ge", 0.1335, 0.6191, 0.9293], ["O", 0.5382, 0.4832, 0.6193], ["B", 0.2485, 0.4303, 0.8215], ["O", 0.7822, 0.2131, 0.4395], ["O", 0.2417, 0.7632, 0.4444], ["Ge", 0.5591, 0.7956, 0.6002], ["O", 0.5637, 0.694, 0.9619], ["O", 0.8397, 0.6711, 0.7577], ["O", 0.706, 0.9947, 0.9561], ["O", 0.0882, 0.5399, 0.6267], ["O", 0.626, 0.5884, 0.887], ["O", 0.9905, 0.7357, 0.6274], ["B", 0.3246, 0.8625, 0.4529], ["O", 0.0585, 0.5072, 0.901], ["O", 0.3784, 0.9533, 0.8446], ["O", 0.0918, 0.3231, 0.9578], ["O", 0.8898, 0.3689, 0.9902], ["O", 0.3752, 0.2914, 0.604], ["O", 0.2329, 0.142, 0.805], ["Ge", 0.6752, 0.1201, 0.4632], ["O", 0.5798, 0.6729, 0.7483], ["O", 0.6273, 0.9254, 0.8766], ["O", 0.7317, 0.9749, 0.4771], ["O", 0.857, 0.0264, 0.8894], ["O", 0.9232, 0.3878, 0.4044], ["O", 0.6908, 0.7215, 0.4337], ["Ge", 0.4454, 0.421, 0.5825], ["O", 0.6437, 0.6431, 0.6746], ["O", 0.2337, 0.1324, 0.6736], ["O", 0.9008, 0.5435, 0.687], ["O", 0.885, 0.8738, 0.9877], ["B", 0.1879, 0.2334, 0.7843], ["O", 0.0929, 0.5901, 0.4129], ["O", 0.9563, 0.4349, 0.7605], ["O", 0.4697, 0.3697, 0.8959], ["O", 0.8844, 0.5617, 0.5601], ["Ge", 0.8802, 0.4026, 0.5713], ["O", 0.0823, 0.365, 0.6882], ["O", 0.0507, 0.8253, 0.6866], ["O", 0.7833, 0.7716, 0.9175], ["O", 0.5557, 0.2279, 0.9623], ["Ge", 0.0933, 0.3501, 0.9085], ["O", 0.6823, 0.6983, 0.5888], ["Ge", 0.6827, 0.6522, 0.9307], ["Ge", 0.0154, 0.1627, 0.5461], ["B", 0.4921, 0.1095, 0.742], ["B", 0.9864, 0.8342, 0.6522], ["O", 0.9883, 0.3216, 0.5432], ["Ge", 0.3328, 0.5401, 0.7111], ["Ge", 0.7054, 0.5801, 0.4626], ["O", 0.5012, 0.4036, 0.5351], ["O", 0.4456, 0.4514, 0.7359], ["Ge", 0.1039, 0.1284, 0.7032], ["O", 0.4605, 0.8119, 0.5584], ["Ge", 0.8484, 0.5261, 0.7353], ["O", 0.4236, 0.8874, 0.921], ["O", 0.8697, 0.5758, 0.4497], ["O", 0.1234, 0.7961, 0.7505], ["O", 0.2158, 0.7083, 0.8948], ["O", 0.7098, 0.8993, 0.7509], ["Ge", 0.4788, 0.9788, 0.8836], ["O", 0.4772, 0.1359, 0.8886], ["O", 0.6016, 0.074, 0.7257], ["Ge", 0.6553, 0.052, 0.6001], ["O", 0.3733, 0.6955, 0.7094], ["O", 0.2728, 0.9657, 0.4729], ["O", 0.2686, 0.9964, 0.9566], ["O", 0.7186, 0.2516, 0.8968], ["O", 0.1989, 0.5261, 0.7382], ["O", 0.2033, 0.5435, 0.8269], ["O", 0.3781, 0.3774, 0.9872], ["O", 0.2374, 0.5524, 0.9614], ["O", 0.0807, 0.9972, 0.7307], ["O", 0.7076, 0.4462, 0.7377], ["O", 0.1816, 0.3563, 0.7947], ["O", 0.0389, 0.7141, 0.9568], ["O", 0.3834, 0.8417, 0.9866], ["O", 0.0989, 0.1254, 0.9923], ["Ge", 0.7965, 0.9551, 0.5234], ["B", 0.3565, 0.1432, 0.6825], ["Ge", 0.9911, 0.4508, 0.6557], ["O", 0.4228, 0.6878, 0.8416], ["Ge", 0.348, 0.0273, 0.8012], ["O", 0.3398, 0.5445, 0.5794], ["O", 0.3205, 0.5042, 0.6616], ["O", 0.4184, 0.8081, 0.4858], ["B", 0.4423, 0.8098, 0.5212], ["O", 0.3917, 0.1503, 0.7212], ["O", 0.4542, 0.7289, 0.6347], ["O", 0.2236, 0.2072, 0.4415]]}, "structure_after_r2scan": {"lattice_angstrom": [[10.88, 0.0, 0.0], [0.0, 10.88, 0.0], [0.0, 0.0, 34.092]], "sites_fractional": [["Si", 0.9793, 0.9717, 0.3996], ["Si", 0.2798, 0.27, 0.402], ["Si", 0.9468, 0.5402, 0.4101], ["Si", 0.1988, 0.6985, 0.4024], ["Si", 0.4822, 0.9981, 0.3983], ["Si", 0.8078, 0.2845, 0.3973], ["Si", 0.4906, 0.4721, 0.4025], ["Si", 0.7596, 0.7815, 0.3963], ["Si", 0.1448, 0.36, 0.3566], ["Si", 0.3696, 0.1289, 0.357], ["Si", 0.1218, 0.8612, 0.3616], ["Si", 0.3718, 0.6179, 0.3655], ["Si", 0.635, 0.3719, 0.362], ["Si", 0.8857, 0.1234, 0.3592], ["Si", 0.6186, 0.8867, 0.358], ["Si", 0.8625, 0.6366, 0.3558], ["Si", 0.0046, 0.249, 0.3191], ["Si", 0.2442, 0.9948, 0.3205], ["Si", 0.9991, 0.7503, 0.3181], ["Si", 0.2543, 0.5027, 0.3201], ["Si", 0.5052, 0.2512, 0.3199], ["Si", 0.7511, 0.0052, 0.3191], ["Si", 0.495, 0.7473, 0.3218], ["Si", 0.7462, 0.4993, 0.319], ["Si", 0.125, 0.125, 0.2792], ["Si", 0.375, 0.375, 0.2792], ["Si", 0.125, 0.625, 0.2792], ["Si", 0.375, 0.875, 0.2792], ["Si", 0.625, 0.125, 0.2792], ["Si", 0.875, 0.375, 0.2792], ["Si", 0.625, 0.625, 0.2792], ["Si", 0.875, 0.875, 0.2792], ["Si", 0.0, 0.0, 0.2393], ["Si", 0.25, 0.25, 0.2393], ["Si", 0.0, 0.5, 0.2393], ["Si", 0.25, 0.75, 0.2393], ["Si", 0.5, 0.0, 0.2393], ["Si", 0.75, 0.25, 0.2393], ["Si", 0.5, 0.5, 0.2393], ["Si", 0.75, 0.75, 0.2393], ["Si", 0.125, 0.375, 0.1994], ["Si", 0.375, 0.125, 0.1994], ["Si", 0.125, 0.875, 0.1994], ["Si", 0.375, 0.625, 0.1994], ["Si", 0.625, 0.375, 0.1994], ["Si", 0.875, 0.125, 0.1994], ["Si", 0.625, 0.875, 0.1994], ["Si", 0.875, 0.625, 0.1994], ["Si", 0.0, 0.25, 0.1596], ["Si", 0.25, 0.0, 0.1596], ["Si", 0.0, 0.75, 0.1596], ["Si", 0.25, 0.5, 0.1596], ["Si", 0.5, 0.25, 0.1596], ["Si", 0.75, 0.0, 0.1596], ["Si", 0.5, 0.75, 0.1596], ["Si", 0.75, 0.5, 0.1596], ["Si", 0.125, 0.125, 0.1197], ["Si", 0.375, 0.375, 0.1197], ["Si", 0.125, 0.625, 0.1197], ["Si", 0.375, 0.875, 0.1197], ["Si", 0.625, 0.125, 0.1197], ["Si", 0.875, 0.375, 0.1197], ["Si", 0.625, 0.625, 0.1197], ["Si", 0.875, 0.875, 0.1197], ["Si", 0.9971, 0.0011, 0.0795], ["Si", 0.2473, 0.2528, 0.0803], ["Si", 0.0005, 0.5019, 0.0794], ["Si", 0.2502, 0.7498, 0.0791], ["Si", 0.4988, 0.0013, 0.0788], ["Si", 0.7469, 0.2508, 0.0791], ["Si", 0.5031, 0.5, 0.0803], ["Si", 0.751, 0.7474, 0.0795], ["Si", 0.1184, 0.372, 0.0403], ["Si", 0.3703, 0.1288, 0.0399], ["Si", 0.1256, 0.8771, 0.0396], ["Si", 0.3762, 0.6201, 0.0409], ["Si", 0.628, 0.3814, 0.0386], ["Si", 0.8723, 0.1283, 0.0394], ["Si", 0.6265, 0.8732, 0.0402], ["Si", 0.8786, 0.6262, 0.0382], ["Si", 0.9865, 0.2458, 0.9893], ["Si", 0.209, 0.0392, 0.0027], ["Si", 0.985, 0.7725, 0.9992], ["Si", 0.2678, 0.4773, 0.0022], ["Si", 0.4758, 0.2777, 0.003], ["Si", 0.7719, 0.9741, 0.0001], ["Si", 0.4921, 0.7545, 0.002], ["Si", 0.7834, 0.476, 0.9983], ["Ge", 0.2558, 0.672, 0.8456], ["O", 0.8973, 0.9343, 0.6379], ["O", 0.7446, 0.5314, 0.9544], ["Ge", 0.1, 0.4104, 0.7363], ["Ge", 0.6923, 0.5417, 0.6306], ["Ge", 0.9221, 0.09, 0.6284], ["O", 0.667, 0.7467, 0.8197], ["Ge", 0.5537, 0.2485, 0.9139], ["B", 0.3466, 0.3509, 0.8795], ["O", 0.7367, 0.4346, 0.4865], ["O", 0.1721, 0.7659, 0.8138], ["Ge", 0.7373, 0.9285, 0.9119], ["O", 0.7732, 0.1385, 0.6174], ["O", 0.5837, 0.939, 0.6229], ["Ge", 0.1649, 0.0758, 0.4654], ["O", 0.7312, 0.3459, 0.5621], ["Ge", 0.7818, 0.6832, 0.5433], ["O", 0.5563, 0.8824, 0.6999], ["B", 0.3501, 0.9138, 0.9552], ["O", 0.2894, 0.8933, 0.77], ["Ge", 0.5309, 0.727, 0.6934], ["O", 0.5455, 0.0933, 0.4299], ["B", 0.082, 0.8798, 0.7177], ["Ge", 0.3323, 0.629, 0.6222], ["O", 0.3927, 0.8966, 0.4178], ["Ge", 0.6458, 0.351, 0.5175], ["B", 0.1885, 0.8213, 0.7785], ["O", 0.6147, 0.1998, 0.5028], ["O", 0.674, 0.9677, 0.5549], ["O", 0.4504, 0.1686, 0.65], ["O", 0.9174, 0.3676, 0.6171], ["Ge", 0.5741, 0.5089, 0.7585], ["O", 0.4714, 0.0748, 0.7767], ["O", 0.9003, 0.1637, 0.9563], ["O", 0.5734, 0.5074, 0.8095], ["B", 0.0926, 0.6757, 0.6236], ["O", 0.972, 0.1534, 0.673], ["O", 0.8775, 0.0915, 0.5266], ["B", 0.6254, 0.9521, 0.7248], ["Ge", 0.5646, 0.6373, 0.8412], ["O", 0.3493, 0.3616, 0.8385], ["O", 0.1246, 0.2307, 0.7418], ["O", 0.2343, 0.3318, 0.8957], ["O", 0.9691, 0.2664, 0.8835], ["O", 0.0311, 0.0273, 0.4416], ["O", 0.5387, 0.1709, 0.5867], ["B", 0.452, 0.2141, 0.6123], ["O", 0.0314, 0.1143, 0.5917], ["O", 0.6744, 0.6599, 0.507], ["Ge", 0.8526, 0.1822, 0.9087], ["O", 0.3857, 0.368, 0.4155], ["O", 0.2061, 0.7297, 0.6213], ["O", 0.8645, 0.8184, 0.5319], ["O", 0.5619, 0.5168, 0.442], ["Ge", 0.7072, 0.7565, 0.7707], ["O", 0.1341, 0.1266, 0.5135], ["O", 0.8706, 0.8737, 0.4116], ["Ge", 0.1275, 0.6197, 0.9301], ["O", 0.5434, 0.489, 0.6153], ["B", 0.2544, 0.4155, 0.82], ["O", 0.7765, 0.2176, 0.4395], ["O", 0.2382, 0.763, 0.4437], ["Ge", 0.5583, 0.8051, 0.5965], ["O", 0.5553, 0.6991, 0.9621], ["O", 0.838, 0.6757, 0.7563], ["O", 0.6977, 0.9945, 0.9574], ["O", 0.0863, 0.5511, 0.6254], ["O", 0.6105, 0.5948, 0.8874], ["O", 0.9901, 0.7477, 0.6239], ["B", 0.3206, 0.8618, 0.4509], ["O", 0.0449, 0.5095, 0.9035], ["O", 0.3661, 0.9569, 0.8445], ["O", 0.0854, 0.3205, 0.959], ["O", 0.8819, 0.3696, 0.9904], ["O", 0.3763, 0.3054, 0.5998], ["O", 0.2254, 0.1295, 0.7982], ["Ge", 0.6671, 0.1237, 0.461], ["O", 0.5813, 0.6754, 0.7463], ["O", 0.6138, 0.9217, 0.8782], ["O", 0.7233, 0.9775, 0.4746], ["O", 0.8419, 0.0299, 0.8897], ["O", 0.9183, 0.3889, 0.4051], ["O", 0.6836, 0.7187, 0.4315], ["Ge", 0.4472, 0.4342, 0.5782], ["O", 0.6456, 0.6405, 0.6724], ["O", 0.2412, 0.1664, 0.667], ["O", 0.8953, 0.5448, 0.6846], ["O", 0.8815, 0.8766, 0.9879], ["B", 0.1888, 0.2264, 0.7783], ["O", 0.0926, 0.5892, 0.4125], ["O", 0.96, 0.4419, 0.7586], ["O", 0.4552, 0.3682, 0.8993], ["O", 0.8834, 0.5668, 0.558], ["Ge", 0.8785, 0.4065, 0.5676], ["O", 0.0807, 0.3701, 0.6854], ["O", 0.0209, 0.8297, 0.6866], ["O", 0.7752, 0.7723, 0.9177], ["O", 0.5423, 0.2204, 0.9637], ["Ge", 0.0796, 0.3522, 0.9102], ["O", 0.6842, 0.7084, 0.5866], ["Ge", 0.6733, 0.6538, 0.9312], ["Ge", 0.0106, 0.1648, 0.5426], ["B", 0.488, 0.1043, 0.738], ["B", 0.9717, 0.841, 0.6499], ["O", 0.9871, 0.324, 0.5403], ["Ge", 0.3331, 0.5463, 0.7082], ["Ge", 0.7049, 0.5806, 0.4606], ["O", 0.5037, 0.4148, 0.5313], ["O", 0.4434, 0.4554, 0.7335], ["Ge", 0.1131, 0.14, 0.6962], ["O", 0.4569, 0.8145, 0.5552], ["Ge", 0.8481, 0.5298, 0.734], ["O", 0.4072, 0.8877, 0.9206], ["O", 0.8699, 0.5813, 0.4487], ["O", 0.1004, 0.8073, 0.7499], ["O", 0.2115, 0.6994, 0.8935], ["O", 0.708, 0.9056, 0.7514], ["Ge", 0.4663, 0.9793, 0.8841], ["O", 0.47, 0.1367, 0.8882], ["O", 0.6006, 0.0763, 0.7224], ["Ge", 0.6504, 0.061, 0.5962], ["O", 0.3772, 0.7018, 0.7062], ["O", 0.2718, 0.9623, 0.4733], ["O", 0.2618, 0.0011, 0.9584], ["O", 0.7081, 0.2556, 0.8999], ["O", 0.1957, 0.5407, 0.7344], ["O", 0.2093, 0.5282, 0.8262], ["O", 0.3716, 0.3764, 0.9883], ["O", 0.2316, 0.5518, 0.9618], ["O", 0.1267, 0.9971, 0.7181], ["O", 0.7086, 0.4476, 0.7383], ["O", 0.1941, 0.3492, 0.7893], ["O", 0.0385, 0.7227, 0.9566], ["O", 0.3824, 0.8493, 0.9879], ["O", 0.0952, 0.1292, 0.9963], ["Ge", 0.7935, 0.9583, 0.5199], ["B", 0.3623, 0.163, 0.678], ["Ge", 0.989, 0.4568, 0.6529], ["O", 0.4139, 0.6932, 0.8383], ["Ge", 0.3406, 0.0144, 0.7986], ["O", 0.3416, 0.5571, 0.5765], ["O", 0.3229, 0.513, 0.6582], ["O", 0.4214, 0.8038, 0.4824], ["B", 0.4431, 0.8077, 0.5178], ["O", 0.3906, 0.1525, 0.7173], ["O", 0.4582, 0.7346, 0.6313], ["O", 0.2219, 0.2047, 0.4407]]}, "definitions": "The barrier for holes is the channel's valence edge less the insulator's, and that for electrons is the insulator's conduction edge less the channel's. By our own rule, the glass's valence edge passes over one filled level for every 20 anions, which in oxides usually puts it 0.2 to 0.7 eV under the highest, and with nitrogen can put it further. Its conduction edge passes over up to as many empty levels that are spread over fewer than ten atoms.", "notes_on_the_results": {"why_null": "Most of this design's stacks have no gap, so charge can cross their interfaces and pin the line-up. The mean barriers are left null, as are those of each stack with no gap."}, "run_times": ["r²SCAN and HSE06 on the channel's crystal in our DFT code (8 atoms): 26 s on 16 vCPUs (Intel Xeon).", "melt, quench and vibrations of the glass with PET-MAD, 6 runs (114 atoms): 2,451 to 2,650 s each on 4 vCPUs (AMD EPYC).", "r²SCAN relaxation of the glass in our DFT code, 6 runs (114 atoms): 265 to 439 s each on 16 vCPUs (AMD EPYC, Intel Xeon).", "levels of the glass in our DFT code, once with HSE06 and twice with dielectric-dependent PBE0, 6 runs (114 atoms): 340 to 924 s each on 16 vCPUs (AMD EPYC, Intel Xeon).", "melt and quench of the insulator on the channel with PET-MAD, 10 runs (235 atoms): 533 to 1,844 s each on 16 vCPUs (AMD EPYC, Intel Xeon).", "r²SCAN relaxation of the stack in our DFT code, 10 runs (235 atoms): 141 to 675 s each on 16 vCPUs (AMD EPYC, Intel Xeon)."]}